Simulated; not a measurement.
{"formula": "SiC", "space_group": "F-43m", "property": "surface energy and band edges", "of": {"face": "(3 1 1)", "terminations": ["Si, with C at 0.33 Å beneath it as cut", "C, with Si at 0.33 Å beneath it as cut"]}, "method": {"name": "r²SCAN on a slab", "program": "dft"}, "notes": ["The cut breaks 19.1 Si–C (1.89 Å) bonds per nm², for the two new faces together.", "The slab's two sides differ, so its energy and stress are their means, and any pair of numbers is in the order of the terminations.", "The slab is bare and stoichiometric. A learned potential (PET-OMat) chose its cut.", "The remaining notes are on the crystal's structure and ground state.", "The gap in r²SCAN is typically 20 to 30% too narrow, by our tests."], "caution": "Some of these results are doubtful; see the notes after them.", "values": {"mean_surface_energy_J_per_m2": null, "ionisation_energy_eV": null, "electron_affinity_eV": null}, "structure": {"cell": {"a": 4.356}, "sites": [["Si", "4a", 0, 0, 0], ["C", "4c", 0.25, 0.25, 0.25]], "relaxed_in": "r²SCAN", "starting_structure": "a measured one from the Crystallography Open Database", "slab": {"atoms": 64, "thickness_A": 21.0, "surface_cell": {"a": 5.34, "b": 6.16, "gamma": 73.2}}}, "ground_state": {"method": "r²SCAN", "program": "dft", "energy_above_hull_meV_per_atom": 0, "magnetic_order": "none"}, "notes_on_the_results": {"notes": ["As cut, the slab has an electric field inside, from a polar cut or from charge that passes between its sides, and it wasn't relaxed. Another termination of this face needn't have one. Such a field tilts a slab's levels, and makes its energy depend on its thickness. So its figures are unreliable, and none is given as a value.", "The remaining notes are on the crystal's structure and ground state.", "One structure of this formula that might lie lower, SiC (space group R3m, with 98 atoms in its primitive cell), went uncalculated, so the energy above the hull may be too low."], "on_the_method": {"known_error": "None applies, since it gives no value."}}, "run_times": {"this_property": ["The learned potential PET-OMat, first guess at the structure, which DFT may not use (2 atoms): 10 s on 4 vCPUs (Intel Xeon).", "The learned potential PET-OMat, screening and relaxations of candidate slabs, 4 runs (at most 128 atoms): from 28 s (1 face) to 92 s (7 faces) on 16 vCPUs, summing to 3.9 min.", "r²SCAN relaxation in a fixed cell (20 atoms, 24 k-points, cell with vacuum, 4 steps): 28 s on 4 vCPUs (AMD EPYC).", "r²SCAN relaxation in a fixed cell, 4 runs (cell with vacuum): from 61 s (28 atoms, 18 k-points, 7 steps) to 3.2 min (40 atoms, 72 k-points, 5 steps) on 16 vCPUs, summing to 6.7 min.", "r²SCAN single point, 13 runs: from 1 s (2 atoms, 490 k-points) to 1.9 min (40 atoms, 28 k-points, cell with vacuum) on 4 vCPUs, summing to 5.6 min.", "r²SCAN single point, 6 runs: from 14 s (4 atoms, 4,950 k-points) to 3.4 min (64 atoms, 99 k-points, cell with vacuum) on 16 vCPUs, summing to 7.2 min.", "r²SCAN single point with band energies, 2 runs (cell with vacuum): 41 s (28 atoms, 70 k-points, bands at 44 k-points) and 1.7 min (40 atoms, 162 k-points, bands at 28 k-points) on 16 vCPUs.", "r²SCAN single point with band energies, 2 runs (2 atoms, bands at 1 k-point): 1 s (432 k-points) and 1 s (7×7×7 k-mesh) on 4 vCPUs (AMD EPYC).", "HSE06 single point with band energies (2 atoms, 432 k-points, bands at 1 k-point): 9 s on 16 vCPUs (Intel Xeon).", "HSE06 single point, 2 runs (cell with vacuum): 72 s (20 atoms, 24 k-points) and 4.0 min (28 atoms, 28 k-points) on 16 vCPUs.", "Together these used 7.2 vCPU-hours.", "These runs were for 4 cuts of its faces together."]}}